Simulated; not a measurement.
{"formula": "RbEuSiS4", "space_group": "P2_12_12_1", "property": "electric field gradients and quadrupole couplings", "method": {"name": "r²SCAN+rVV10", "program": "dft", "known_error": "In our tests on 74 crystals, none a known magnet or with a U, 83 quadrupole couplings lay typically 10% from the measured ones, but small ones can be far off, and in four salts with nearly degenerate d orbitals Fe's Mössbauer splittings were mostly 1.6 to 3 times too large."}, "notes": ["The gradients are for atoms at rest. Vzz is the tensor's principal value of largest size. A coupling is the size of eQVzz/h, for the isotope's tabulated quadrupole moment Q (Stone, IAEA, INDC(NDS)-0833, 2021). A site's number counts its element's sites in the structure's order.", "Spin–orbit coupling is left out, which can move the gradients at and beside Eu. In our tests it moved some heavy elements' by next to nothing, and Bi's in Bi₂Se₃ by over half.", "The gradients are those of the magnetic state, whose order, uneven filling of the orbitals or slight distortion can give a site a gradient or an asymmetry that the structure's symmetry forbids. Where it makes a site's atoms differ, the largest is given. An NQR line leaves out the hyperfine field of that order, which would split it.", "The remaining notes are on the crystal's structure and ground state.", "r²SCAN can make the volume of a compound of divalent Eu 5% too small. It also binds trivalent Eu too weakly, by about 0.6 eV for each Eu atom beyond its usual error, in our test against measurement."], "caution": "Some of these results are doubtful; see the notes after them.", "values": {"sites": {"Rb": {"Vzz_1e21_V_per_m2": 3.03, "asymmetry": 0.49, "Vzz_axis": "at 69° to its shortest bond (to S)", "isotope": "87Rb", "quadrupole_coupling_size_MHz": 9.78, "highest_NQR_line_MHz": 5.08}, "Eu": {"Vzz_1e21_V_per_m2": null}, "Si": {"Vzz_1e21_V_per_m2": -0.98, "asymmetry": 0.49}, "S1": {"Vzz_1e21_V_per_m2": 9.12, "asymmetry": 0.26, "isotope": "33S", "quadrupole_coupling_size_MHz": 15.3, "highest_NQR_line_MHz": 7.74}, "S2": {"Vzz_1e21_V_per_m2": 7.94, "asymmetry": 0.14, "isotope": "33S", "quadrupole_coupling_size_MHz": 13.3, "highest_NQR_line_MHz": 6.68}, "S3": {"Vzz_1e21_V_per_m2": 7.97, "asymmetry": 0.26, "isotope": "33S", "quadrupole_coupling_size_MHz": 13.4, "highest_NQR_line_MHz": 6.77}, "S4": {"Vzz_1e21_V_per_m2": 7.67, "asymmetry": 0.25, "isotope": "33S", "quadrupole_coupling_size_MHz": 12.9, "highest_NQR_line_MHz": 6.5}}}, "structure": {"cell": {"a": 6.486, "b": 6.684, "c": 16.856}, "sites": [["Rb", "4a", 0.0253, 0.0064, 0.0329], ["Eu", "4a", 0.2122, 0.0327, 0.7764], ["Si", "4a", 0.2141, 0.5143, 0.1612], ["S", "4a", 0.0418, 0.0147, 0.4153], ["S", "4a", 0.0687, 0.2544, 0.6392], ["S", "4a", 0.1113, 0.7527, 0.6484], ["S", "4a", 0.1129, 0.5611, 0.2797]], "relaxed_in": "r²SCAN+rVV10", "starting_structure": "a calculated one from the Materials Project"}, "ground_state": {"method": "r²SCAN+rVV10", "program": "dft", "energy_above_hull_meV_per_atom": 0, "magnetic_order": "ferromagnetic", "kind_of_order_is_decided_in_this_method": false}, "notes_on_the_results": {"notes": ["In 10²¹ V/m², Vzz comes out as +3.97 (asymmetry 0.95) at Eu. That isn't given as a value, since the f shell isn't half full, and this calculation can't be relied on for which of its orbitals are filled.", "At Si, S1, S2, S3 and S4, a coarser mesh of k-points may change the gradient by up to a quarter, or by 0.04 × 10²¹ V/m² where it is small.", "Where the asymmetry is near 1, Vzz's sign and axis say little.", "The remaining notes are on the crystal's structure and ground state.", "Learned potentials relaxed some other structures of this formula and put them higher, and DFT didn't calculate them, so one may still be lower.", "Its Eu has a moment of about 6 μB, which marks it as trivalent, or nearly so. The real trivalent ion has no moment in its ground state, since its orbital moment, which is left out here, cancels its spin. r²SCAN+rVV10 also puts its one empty majority-spin 4f level at or just above the Fermi level, which closes any real gap or makes it far too narrow.", "The magnetic order is undecided, since the lowest states are too close to rank with confidence.", "r²SCAN puts europium's filled 4f states too high, which often closes a gap, and then makes its magnetic order unreliable. In that functional the crystal's electrons nearly fill whole bands, so the real one may well be a semiconductor.", "r²SCAN+rVV10 can choose the wrong magnetic order in a metal."]}, "run_times": {"this_property": ["r²SCAN+rVV10 single point with electric field gradients, 2 runs (28 atoms, spin-polarised): 3.3 min (128 k-points) and 3.6 min (80 k-points) on 16 vCPUs (AMD EPYC)."]}}